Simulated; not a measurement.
{"formula": "Ni3Al2", "space_group": "Fdd2", "property": "plasma frequency and Fermi velocity", "method": {"name": "r²SCAN", "program": "The DFT code and BoltzTraP2 26.3.1", "known_error": "In our tests on 28 metals, its plasma frequencies missed the measured ones by 13% in the median and were mostly too high, most of all in the magnets Fe and FeSn, at 1.7 and 2.6 times the measured."}, "notes": ["BoltzTraP2 interpolated the bands from 828 irreducible k-points. The sums over the Fermi surface are at 300 K, without spin–orbit coupling. The plasma frequency is Drude's, unscreened. All electrons are taken to have one mean free path λ, which isn't calculated. Correlations that make electrons heavier are left out."], "caution": "The crystal's structure or ground state is in some doubt; see the notes after the results.", "values": {"plasma_frequency_eV": 3.71, "rms_fermi_velocity_1e5_m_per_s": 3.47, "resistivity_times_mean_free_path_1e-16_ohm_m2": 13.1, "lowest_plasma_frequency_eV": 2.66, "highest_plasma_frequency_eV": 4.45, "resistivity_times_mean_free_path_along_best_axis_1e-16_ohm_m2": 9.25, "resistivity_times_mean_free_path_along_worst_axis_1e-16_ohm_m2": 24.3}, "structure": {"cell": {"a": 8.431, "b": 11.904, "c": 4.601}, "sites": [["Ni", "8a", 0, 0, 0], ["Ni", "16b", 0.0457, 0.1017, 0.4613], ["Al", "16b", 0.0361, 0.1973, 0.9352]], "relaxed_in": "r²SCAN", "starting_structure": "a calculated one from the Alexandria database"}, "ground_state": {"method": "r²SCAN", "program": "dft", "energy_above_hull_meV_per_atom": 72, "magnetic_order": "none"}, "notes_on_the_results": {"notes": ["The plasma frequency is 4.45 eV along c, 3.79 along b and 2.66 along a, with a root mean square of 3.71. On their own k-mesh, these sums have 0.50 states per eV and atom at the Fermi level.", "The resistivity times λ is 9.25 × 10⁻¹⁶ Ω m² along c, 12.6 along b and 24.3 along a, with a harmonic mean of 13.1.", "The remaining notes are on the crystal's structure and ground state.", "Another structure of this formula, one from the Materials Project in space group P4/mmm, lies 12 meV per atom below the crystal."]}, "run_times": {"this_property": ["r²SCAN single point with band energies, 5 runs (10 atoms, 480 k-points): from 14 s (bands at 120 k-points) to 51 s (bands at 828 k-points) on 16 vCPUs (Intel Xeon), summing to 2.0 min.", "BoltzTraP2, band interpolation and Boltzmann transport, 3 runs (10 atoms, 5 bands): from 6 s (120 irreducible k-points) to 7 s (828 irreducible k-points) on 4 vCPUs (AMD EPYC), summing to 19 s.", "Together these used 33 vCPU-minutes."]}}